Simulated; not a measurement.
{"series": "Selective deposition: each precursor on a layer of aniline on bare RuO₂(110)", "what_changes": "the precursor", "about": "These values are gathered from the members' own records, and the series may have further members that aren't given here. A pair of members is compared in the methods that have both. The methods disagree on it if two put it in opposite orders, each by more than any stated margin, and it's otherwise too close to tell if one is within that margin. Signs are counted likewise. A percentage is null where the mean size is within the margin. Agreement between methods doesn't show that they're right.", "quantities": [{"quantity": "the whole precursor's adsorption energy on the full layer, in eV", "methods_and_checks": ["Plane-wave PAW DFT on slabs in the DFT code. Learned potentials proposed the structures, r²SCAN+rVV10 converged them, and any other method is a single point on those. Energies have no zero-point terms. Each member has the fastest of its searched reactions, by transition-state theory at 250 °C and 10 Pa, so the sort can change along the series. A product can fall back until its by-product leaves, or until a further step uses it up, which is assumed to take a second. An H atom that splits off an arriving molecule on a metal is assumed not to return. The layer is one packing in a small periodic cell, on an ideal slab, and a missing molecule repeats in every cell. A real layer has a range of gaps, and boundaries and dirt, and can spread aside to make room. A co-reactant can also change it, as by hydrolysing a silane's remaining ligands. So these numbers don't say whether a real film grows. No barrier in a layer has been checked against a measurement. Forty cases on layers were searched again, from another seed and with twice the effort. In r²SCAN+rVV10, 76 bound states moved by 0.06 eV on average (5% of the binding), and three were lower by 0.2 to 0.9 eV. 126 reactions' tops moved by 0.15 eV (13% of their mean distance from the gas's level): 12 were lower by 0.2 to 1.3 eV, and 14 higher by 0.2 to 1.0. So the fastest rate at 250 °C moved over a hundredfold on 17 of 75 faces. Both searches share their potentials and their rules for sites, and can miss the same path. These are calculated steps on ideal slabs, and no forecast of whether or where a film grows, even where the methods agree. A rule that we built on such steps called 22 of 50 published cases of selective deposition rightly (44%), where always saying “no selectivity” gets 25."], "members": [{"member": "HfCl₄ [hafnium tetrachloride]", "r²SCAN+rVV10": -3.04, "rev-vdW-DF2": -2.55, "optB88-vdW": -2.85}, {"member": "MoCl₅ [molybdenum pentachloride]", "r²SCAN+rVV10": -2.9, "rev-vdW-DF2": -2.53, "optB88-vdW": -2.83}, {"member": "Ru(tmm)(CO)₃ [tricarbonyl(trimethylenemethane)ruthenium]", "r²SCAN+rVV10": -1.16, "rev-vdW-DF2": -0.97, "optB88-vdW": -1.26}]}, {"quantity": "the energy of the fastest reaction's top on the full layer, from the reactants, in eV", "methods_and_checks": ["Plane-wave PAW DFT on slabs in the DFT code. Learned potentials proposed the structures, r²SCAN+rVV10 converged them, and any other method is a single point on those. Energies have no zero-point terms. Each member has the fastest of its searched reactions, by transition-state theory at 250 °C and 10 Pa, so the sort can change along the series. A product can fall back until its by-product leaves, or until a further step uses it up, which is assumed to take a second. An H atom that splits off an arriving molecule on a metal is assumed not to return. The layer is one packing in a small periodic cell, on an ideal slab, and a missing molecule repeats in every cell. A real layer has a range of gaps, and boundaries and dirt, and can spread aside to make room. A co-reactant can also change it, as by hydrolysing a silane's remaining ligands. So these numbers don't say whether a real film grows. No barrier in a layer has been checked against a measurement. Forty cases on layers were searched again, from another seed and with twice the effort. In r²SCAN+rVV10, 76 bound states moved by 0.06 eV on average (5% of the binding), and three were lower by 0.2 to 0.9 eV. 126 reactions' tops moved by 0.15 eV (13% of their mean distance from the gas's level): 12 were lower by 0.2 to 1.3 eV, and 14 higher by 0.2 to 1.0. So the fastest rate at 250 °C moved over a hundredfold on 17 of 75 faces. Both searches share their potentials and their rules for sites, and can miss the same path. These are calculated steps on ideal slabs, and no forecast of whether or where a film grows, even where the methods agree. A rule that we built on such steps called 22 of 50 published cases of selective deposition rightly (44%), where always saying “no selectivity” gets 25."], "members": [{"member": "HfCl₄ [hafnium tetrachloride]", "note": "HfCl₄ → HfCl₃* + Cl*. Somewhere on its path inhibitors have moved across the face, with no barrier calculated for that.", "r²SCAN+rVV10": -2.68, "rev-vdW-DF2": -2.6, "optB88-vdW": -2.85}, {"member": "MoCl₅ [molybdenum pentachloride]", "note": "MoCl₅ → MoCl₄* + Cl*. Its top is a constrained structure, and no saddle. Somewhere on its path inhibitors have moved across the face, with no barrier calculated for that.", "r²SCAN+rVV10": -2.83, "rev-vdW-DF2": -2.57, "optB88-vdW": -2.83}, {"member": "Ru(tmm)(CO)₃ [tricarbonyl(trimethylenemethane)ruthenium]", "note": "Ru(tmm)(CO)₃ → RuC₇H₆O₃*, with new covalent bonds. Somewhere on its path inhibitors have moved across the face, with no barrier calculated for that.", "r²SCAN+rVV10": 0.92, "rev-vdW-DF2": 1.13, "optB88-vdW": 0.72}]}, {"quantity": "the whole precursor's adsorption energy on the layer with one molecule missing, in eV", "methods_and_checks": ["Plane-wave PAW DFT on slabs in the DFT code. Learned potentials proposed the structures, r²SCAN+rVV10 converged them, and any other method is a single point on those. Energies have no zero-point terms. Each member has the fastest of its searched reactions, by transition-state theory at 250 °C and 10 Pa, so the sort can change along the series. A product can fall back until its by-product leaves, or until a further step uses it up, which is assumed to take a second. An H atom that splits off an arriving molecule on a metal is assumed not to return. The layer is one packing in a small periodic cell, on an ideal slab, and a missing molecule repeats in every cell. A real layer has a range of gaps, and boundaries and dirt, and can spread aside to make room. A co-reactant can also change it, as by hydrolysing a silane's remaining ligands. So these numbers don't say whether a real film grows. No barrier in a layer has been checked against a measurement. Forty cases on layers were searched again, from another seed and with twice the effort. In r²SCAN+rVV10, 76 bound states moved by 0.06 eV on average (5% of the binding), and three were lower by 0.2 to 0.9 eV. 126 reactions' tops moved by 0.15 eV (13% of their mean distance from the gas's level): 12 were lower by 0.2 to 1.3 eV, and 14 higher by 0.2 to 1.0. So the fastest rate at 250 °C moved over a hundredfold on 17 of 75 faces. Both searches share their potentials and their rules for sites, and can miss the same path. These are calculated steps on ideal slabs, and no forecast of whether or where a film grows, even where the methods agree. A rule that we built on such steps called 22 of 50 published cases of selective deposition rightly (44%), where always saying “no selectivity” gets 25."], "members": [{"member": "HfCl₄ [hafnium tetrachloride]", "r²SCAN+rVV10": -3.4, "rev-vdW-DF2": -3.2, "optB88-vdW": -3.4}, {"member": "MoCl₅ [molybdenum pentachloride]", "note": "The full layer's own pose binds less well without the missing molecule.", "r²SCAN+rVV10": -2.68, "rev-vdW-DF2": -2.47, "optB88-vdW": -2.71}, {"member": "Ru(tmm)(CO)₃ [tricarbonyl(trimethylenemethane)ruthenium]", "r²SCAN+rVV10": -1.35, "rev-vdW-DF2": -1.21, "optB88-vdW": -1.42}]}]}